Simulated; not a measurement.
{"material": "amorphous Ti₀.₆Si₀.₄O₂ on SiGe", "family": "amorphous insulators on silicon, germanium and other cubic channels", "design": {"channel": "SiGe", "host": "Ti", "guest": "Si", "share": 0.4, "nitrogen": 0}, "what": "one periodic stack of amorphous Ti₀.₆Si₀.₄O₂ and SiGe(001), with two interfaces", "formula": "Ti25Ge44O100Si61", "method": "A stack is periodic, with two abrupt interfaces on SiGe(001), and has no native oxide, interlayer, hydrogen or fixed charge. The insulator has just enough extra anions to take the electrons of the faces' cut bonds. The channel is an unstrained, ordered cell of eight atoms, and not a random alloy. The insulator was melted and quenched between the faces by the learned potential PET-MAD, with every mass set to 25 u, under restraints that keep the channel whole, its back bonds free of anions, the anions apart and the film unpolarised. Then r²SCAN relaxed it for up to about eight steps at one k-point, with the channel's inner planes held, and lined up the two sides by the potentials at their atoms. The insulator's edges are medians over 6 cells of the glass alone, which PET-MAD quenched and r²SCAN relaxed. They are from PBE0 with 1/ε∞ of exact exchange, in one snapshot of PET-MAD's zero-point and 300 K vibrations. The channel's edges are HSE06's at r²SCAN's lattice, with the valence edge raised as spin–orbit coupling raises r²SCAN's. The code is our DFT code, but for the channel's lattice and spin–orbit shift and the glass's ε∞, which are VASP's.", "check_against_measurements": {"summary": "This method failed its check, against internal photoemission from one group on 12 channels and photoemission from seven groups on silicon. Between channels, a change in the insulator's conduction edge over the channel's valence edge was 0.68 eV off (root mean square), where 0.5 was allowed and predicting no change gives 0.70. A change of insulator was 0.69 eV off for electrons, against 0.64, and 0.87 for holes, against 0.92. Without silica, both were about twice as far off as predicting no change. Against internal photoemission, the conduction edges of insulators other than silica lay 0.5 eV too low on silicon, on average, and 0.5 eV too high on germanium. Barriers for holes were 0.7 eV too high on average, and Al₂O₃'s and HfO₂'s on silicon 0.9 to 2.3 eV too high. Nine of the alloy channels weren't compared, SiGe among them. The channel's gap, which the barrier for electrons subtracts, is unchecked, as are the density, the permittivity and the bonds.", "properties": {}}, "caveats": ["The potential feels no long-range field, and it sets where the ions near the interface end up, and so the interface's dipole. Melting eight pairs again in r²SCAN moved their mean barriers by up to 0.7 eV, and the standard errors leave that out.", "A stack has a gap if r²SCAN gives it over 0.3 eV at its one k-point. The others are averaged in, and the mean is unsound if they are the majority.", "By our own rule, a cell is partly crystallised if its cations' strongest Bragg peak is over half a perfect crystal's. Glassy ones have 0.15 to 0.4 of it, and some lie between.", "The hybrid's gaps of these glasses can miss those of real films by about 2 eV either way. Silica's is 9.9 eV against a measured 8.9 (Afanas'ev and Stesmans, 2000)."], "this_stack": {"electron_barrier_ev": 1.362, "hole_barrier_ev": 3.876, "r2scan_gap_at_one_k_point_ev": 1.059}, "mean_of_all_stacks": {"electron_barrier_ev": 1.053, "hole_barrier_ev": 4.185, "percent_with_a_gap": 60.0}, "partly_crystallised": false, "strongest_bragg_peak_of_the_cations": 0.194, "mean_atom_of_the_channel_faces": {"bonds_to_insulator_anions": 2.0, "bonds_to_insulator_cations": 0.0, "bonds_along_the_face": 0.0, "share_with_under_four_bonds": 0.0}, "largest_force_left_ev_angstrom": 0.046, "quench_ps": 13.8, "structure_from_learned_potential": {"lattice_angstrom": [[11.106, 0.0, 0.0], [0.0, 11.106, 0.0], [0.0, 0.0, 34.541]], "sites_fractional": [["Si", 0.9531, 0.9448, 0.404], ["Ge", 0.2186, 0.2385, 0.4033], ["Si", 0.9944, 0.4819, 0.4014], ["Ge", 0.2719, 0.7599, 0.3994], ["Si", 0.4639, 0.9823, 0.4047], ["Ge", 0.7975, 0.2642, 0.4004], ["Si", 0.5534, 0.5315, 0.4054], ["Ge", 0.7459, 0.7462, 0.3891], ["Si", 0.126, 0.3799, 0.36], ["Ge", 0.3627, 0.1186, 0.3625], ["Si", 0.1147, 0.8673, 0.3642], ["Ge", 0.3962, 0.6187, 0.3633], ["Si", 0.6289, 0.3706, 0.3663], ["Ge", 0.8902, 0.1108, 0.3598], ["Si", 0.6103, 0.8868, 0.3614], ["Ge", 0.8886, 0.6169, 0.3587], ["Si", 0.0072, 0.2485, 0.3211], ["Ge", 0.2381, 0.9949, 0.322], ["Si", 0.0046, 0.7483, 0.3206], ["Ge", 0.2543, 0.505, 0.3223], ["Si", 0.4995, 0.2478, 0.3249], ["Ge", 0.7443, 0.0035, 0.3213], ["Si", 0.5029, 0.752, 0.3211], ["Ge", 0.7469, 0.4948, 0.322], ["Si", 0.1223, 0.125, 0.2813], ["Ge", 0.3778, 0.375, 0.2813], ["Si", 0.1223, 0.625, 0.2813], ["Ge", 0.3778, 0.875, 0.2813], ["Si", 0.6223, 0.125, 0.2813], ["Ge", 0.8778, 0.375, 0.2813], ["Si", 0.6223, 0.625, 0.2813], ["Ge", 0.8778, 0.875, 0.2813], ["Si", 0.0027, 0.0, 0.2411], ["Ge", 0.2472, 0.25, 0.2411], ["Si", 0.0027, 0.5, 0.2411], ["Ge", 0.2472, 0.75, 0.2411], ["Si", 0.5027, 0.0, 0.2411], ["Ge", 0.7472, 0.25, 0.2411], ["Si", 0.5027, 0.5, 0.2411], ["Ge", 0.7472, 0.75, 0.2411], ["Si", 0.1223, 0.375, 0.201], ["Ge", 0.3778, 0.125, 0.201], ["Si", 0.1223, 0.875, 0.201], ["Ge", 0.3778, 0.625, 0.201], ["Si", 0.6223, 0.375, 0.201], ["Ge", 0.8778, 0.125, 0.201], ["Si", 0.6223, 0.875, 0.201], ["Ge", 0.8778, 0.625, 0.201], ["Si", 0.0027, 0.25, 0.1608], ["Ge", 0.2472, 0.0, 0.1608], ["Si", 0.0027, 0.75, 0.1608], ["Ge", 0.2472, 0.5, 0.1608], ["Si", 0.5027, 0.25, 0.1608], ["Ge", 0.7472, 0.0, 0.1608], ["Si", 0.5027, 0.75, 0.1608], ["Ge", 0.7472, 0.5, 0.1608], ["Si", 0.1223, 0.125, 0.1206], ["Ge", 0.3778, 0.375, 0.1206], ["Si", 0.1223, 0.625, 0.1206], ["Ge", 0.3778, 0.875, 0.1206], ["Si", 0.6223, 0.125, 0.1206], ["Ge", 0.8778, 0.375, 0.1206], ["Si", 0.6223, 0.625, 0.1206], ["Ge", 0.8778, 0.875, 0.1206], ["Si", 0.9963, 0.0029, 0.0805], ["Ge", 0.2405, 0.2595, 0.0804], ["Si", 0.9992, 0.5005, 0.08], ["Ge", 0.2476, 0.7472, 0.0797], ["Si", 0.4954, 0.0094, 0.0841], ["Ge", 0.7498, 0.2491, 0.0793], ["Si", 0.5009, 0.5042, 0.0772], ["Ge", 0.7405, 0.756, 0.0805], ["Si", 0.1108, 0.3725, 0.0373], ["Ge", 0.3786, 0.1367, 0.0444], ["Si", 0.1095, 0.8695, 0.0428], ["Ge", 0.3792, 0.636, 0.0341], ["Si", 0.6211, 0.3697, 0.0391], ["Ge", 0.8828, 0.1287, 0.0372], ["Si", 0.6056, 0.8867, 0.0442], ["Ge", 0.8767, 0.6341, 0.0427], ["Si", 0.0292, 0.2185, 0.9929], ["Ge", 0.2352, 0.0111, 0.0119], ["Si", 0.0165, 0.7289, 0.9998], ["Ge", 0.223, 0.5174, 0.9987], ["Si", 0.5176, 0.2248, 0.0001], ["Ge", 0.7242, 0.0181, 0.0035], ["Si", 0.4522, 0.822, 0.001], ["Ge", 0.751, 0.5062, 0.0039], ["O", 0.7715, 0.8896, 0.6875], ["Si", 0.4534, 0.5703, 0.8803], ["O", 0.7829, 0.8737, 0.6079], ["O", 0.921, 0.9112, 0.9007], ["Si", 0.1686, 0.5893, 0.4676], ["O", 0.9483, 0.7869, 0.9632], ["Si", 0.7009, 0.4156, 0.8714], ["O", 0.4952, 0.8899, 0.7122], ["O", 0.4621, 0.6597, 0.9168], ["Ti", 0.9939, 0.1203, 0.547], ["O", 0.6421, 0.5817, 0.9752], ["Ti", 0.4997, 0.2238, 0.8461], ["O", 0.153, 0.0944, 0.5585], ["O", 0.4404, 0.2771, 0.5043], ["O", 0.8353, 0.1903, 0.445], ["O", 0.6493, 0.6386, 0.4154], ["Si", 0.6027, 0.4442, 0.5639], ["O", 0.0974, 0.668, 0.754], ["O", 0.7476, 0.0262, 0.8658], ["Ti", 0.1129, 0.9251, 0.6732], ["O", 0.2253, 0.0985, 0.8358], ["Ti", 0.883, 0.3758, 0.5814], ["O", 0.1256, 0.9057, 0.7901], ["O", 0.7616, 0.6087, 0.6595], ["O", 0.7472, 0.4351, 0.5576], ["Si", 0.3746, 0.9732, 0.7106], ["Si", 0.9749, 0.1491, 0.4537], ["Ti", 0.9374, 0.8762, 0.5918], ["O", 0.5111, 0.0688, 0.8644], ["Ti", 0.6085, 0.6011, 0.6464], ["O", 0.1474, 0.3887, 0.6364], ["O", 0.781, 0.9568, 0.9604], ["Ti", 0.6081, 0.6917, 0.9391], ["Ti", 0.065, 0.1826, 0.7334], ["O", 0.6865, 0.8708, 0.758], ["Si", 0.7908, 0.9317, 0.7315], ["O", 0.9956, 0.4557, 0.7836], ["O", 0.8915, 0.4035, 0.6328], ["O", 0.3994, 0.0794, 0.5338], ["O", 0.5427, 0.2653, 0.6614], ["O", 0.8715, 0.6742, 0.7283], ["Si", 0.9112, 0.3948, 0.9338], ["O", 0.8807, 0.3984, 0.4122], ["O", 0.7754, 0.0771, 0.7334], ["O", 0.4329, 0.273, 0.9657], ["O", 0.2092, 0.2372, 0.7485], ["O", 0.5541, 0.3084, 0.5731], ["Ti", 0.4258, 0.435, 0.4897], ["O", 0.9352, 0.9705, 0.5487], ["O", 0.6235, 0.0833, 0.8022], ["Ti", 0.1784, 0.4295, 0.5865], ["Ti", 0.6993, 0.1782, 0.7654], ["Si", 0.5427, 0.3477, 0.7001], ["O", 0.327, 0.4942, 0.8838], ["O", 0.1329, 0.3455, 0.85], ["O", 0.92, 0.9411, 0.8248], ["O", 0.4226, 0.2701, 0.8012], ["O", 0.0455, 0.7892, 0.6899], ["Ti", 0.3823, 0.1389, 0.4763], ["Si", 0.0122, 0.6738, 0.7158], ["O", 0.9917, 0.3015, 0.7059], ["Ti", 0.2533, 0.9974, 0.5323], ["O", 0.4106, 0.3698, 0.7187], ["Ti", 0.7402, 0.59, 0.7136], ["O", 0.5718, 0.7608, 0.6406], ["O", 0.5008, 0.4723, 0.4444], ["O", 0.2278, 0.8391, 0.5442], ["O", 0.7899, 0.379, 0.9076], ["Si", 0.6225, 0.0037, 0.8427], ["O", 0.7817, 0.4825, 0.8388], ["O", 0.408, 0.1475, 0.6118], ["O", 0.2531, 0.4466, 0.9539], ["O", 0.9685, 0.2688, 0.9528], ["O", 0.2943, 0.3321, 0.5664], ["O", 0.5893, 0.8611, 0.8385], ["O", 0.458, 0.6526, 0.8417], ["O", 0.008, 0.1081, 0.7772], ["O", 0.2595, 0.4735, 0.7792], ["O", 0.8978, 0.2147, 0.5763], ["O", 0.0317, 0.5539, 0.6897], ["O", 0.7502, 0.7538, 0.9206], ["O", 0.9879, 0.0042, 0.4453], ["O", 0.4272, 0.2911, 0.8861], ["Ti", 0.1227, 0.5521, 0.7899], ["O", 0.6094, 0.6858, 0.7184], ["Si", 0.8475, 0.8519, 0.936], ["O", 0.8129, 0.2655, 0.7894], ["O", 0.4907, 0.0597, 0.444], ["Ti", 0.266, 0.9748, 0.8025], ["O", 0.5975, 0.477, 0.6869], ["O", 0.9209, 0.9024, 0.7502], ["O", 0.577, 0.5306, 0.6007], ["O", 0.9996, 0.1778, 0.4983], ["O", 0.2726, 0.9079, 0.6845], ["O", 0.2251, 0.7024, 0.4444], ["O", 0.2197, 0.5863, 0.5795], ["Si", 0.4722, 0.7855, 0.8232], ["O", 0.1182, 0.6351, 0.9851], ["Ti", 0.1322, 0.189, 0.8672], ["O", 0.5926, 0.0335, 0.6426], ["O", 0.6451, 0.2964, 0.8516], ["Ti", 0.1408, 0.7012, 0.5519], ["O", 0.0473, 0.941, 0.6248], ["O", 0.524, 0.4949, 0.527], ["O", 0.2494, 0.0401, 0.4815], ["O", 0.7501, 0.4795, 0.7526], ["Ti", 0.331, 0.3353, 0.763], ["O", 0.0181, 0.4622, 0.9103], ["O", 0.3349, 0.0015, 0.7552], ["Si", 0.5674, 0.8036, 0.7418], ["O", 0.073, 0.2093, 0.4246], ["O", 0.1217, 0.5924, 0.8426], ["O", 0.1341, 0.1165, 0.9857], ["O", 0.8494, 0.8466, 0.4146], ["O", 0.0021, 0.7337, 0.577], ["O", 0.5475, 0.8164, 0.9655], ["O", 0.2103, 0.2222, 0.9129], ["Ti", 0.3319, 0.3229, 0.927], ["Ti", 0.837, 0.4254, 0.7921], ["Ti", 0.4172, 0.2257, 0.5656], ["Ti", 0.6712, 0.89, 0.6453], ["O", 0.2746, 0.4992, 0.4825], ["O", 0.0313, 0.4206, 0.5632], ["O", 0.9812, 0.1206, 0.8714], ["O", 0.6183, 0.1289, 0.9858], ["O", 0.0698, 0.5244, 0.4391], ["O", 0.0771, 0.0595, 0.6997], ["O", 0.4839, 0.7637, 0.7772], ["O", 0.6156, 0.2755, 0.7339], ["O", 0.341, 0.9082, 0.9874], ["O", 0.3145, 0.2547, 0.4439], ["O", 0.871, 0.4681, 0.9722], ["O", 0.0997, 0.6406, 0.5051], ["O", 0.3762, 0.8714, 0.4161], ["O", 0.3519, 0.8657, 0.8296], ["Si", 0.4896, 0.1338, 0.6506], ["Ti", 0.1509, 0.4816, 0.8781], ["Si", 0.9929, 0.9652, 0.7854], ["O", 0.4106, 0.0962, 0.6885], ["Ti", 0.0158, 0.4094, 0.6673], ["Si", 0.8923, 0.0046, 0.8659], ["O", 0.5854, 0.4998, 0.8848]]}, "structure_after_r2scan": {"lattice_angstrom": [[11.106, 0.0, 0.0], [0.0, 11.106, 0.0], [0.0, 0.0, 34.541]], "sites_fractional": [["Si", 0.9567, 0.9454, 0.4031], ["Ge", 0.2236, 0.238, 0.4023], ["Si", 0.0005, 0.4811, 0.4017], ["Ge", 0.2756, 0.7601, 0.3991], ["Si", 0.4665, 0.9814, 0.4029], ["Ge", 0.8034, 0.2663, 0.401], ["Si", 0.557, 0.5311, 0.4043], ["Ge", 0.7478, 0.747, 0.3892], ["Si", 0.1293, 0.3793, 0.3599], ["Ge", 0.3643, 0.1179, 0.3617], ["Si", 0.1166, 0.8641, 0.3645], ["Ge", 0.3977, 0.6192, 0.3633], ["Si", 0.6335, 0.3697, 0.3666], ["Ge", 0.8914, 0.1121, 0.36], ["Si", 0.6133, 0.8853, 0.361], ["Ge", 0.8916, 0.6178, 0.3598], ["Si", 0.0083, 0.2486, 0.3208], ["Ge", 0.2379, 0.9934, 0.3217], ["Si", 0.0048, 0.7482, 0.3203], ["Ge", 0.2553, 0.5054, 0.3219], ["Si", 0.5009, 0.2494, 0.3246], ["Ge", 0.7455, 0.0035, 0.321], ["Si", 0.5035, 0.7523, 0.3207], ["Ge", 0.7494, 0.4952, 0.3222], ["Si", 0.1223, 0.125, 0.2813], ["Ge", 0.3778, 0.375, 0.2813], ["Si", 0.1223, 0.625, 0.2813], ["Ge", 0.3778, 0.875, 0.2813], ["Si", 0.6223, 0.125, 0.2813], ["Ge", 0.8778, 0.375, 0.2813], ["Si", 0.6223, 0.625, 0.2813], ["Ge", 0.8778, 0.875, 0.2813], ["Si", 0.0027, 0.0, 0.2411], ["Ge", 0.2472, 0.25, 0.2411], ["Si", 0.0027, 0.5, 0.2411], ["Ge", 0.2472, 0.75, 0.2411], ["Si", 0.5027, 0.0, 0.2411], ["Ge", 0.7472, 0.25, 0.2411], ["Si", 0.5027, 0.5, 0.2411], ["Ge", 0.7472, 0.75, 0.2411], ["Si", 0.1223, 0.375, 0.201], ["Ge", 0.3778, 0.125, 0.201], ["Si", 0.1223, 0.875, 0.201], ["Ge", 0.3778, 0.625, 0.201], ["Si", 0.6223, 0.375, 0.201], ["Ge", 0.8778, 0.125, 0.201], ["Si", 0.6223, 0.875, 0.201], ["Ge", 0.8778, 0.625, 0.201], ["Si", 0.0027, 0.25, 0.1608], ["Ge", 0.2472, 0.0, 0.1608], ["Si", 0.0027, 0.75, 0.1608], ["Ge", 0.2472, 0.5, 0.1608], ["Si", 0.5027, 0.25, 0.1608], ["Ge", 0.7472, 0.0, 0.1608], ["Si", 0.5027, 0.75, 0.1608], ["Ge", 0.7472, 0.5, 0.1608], ["Si", 0.1223, 0.125, 0.1206], ["Ge", 0.3778, 0.375, 0.1206], ["Si", 0.1223, 0.625, 0.1206], ["Ge", 0.3778, 0.875, 0.1206], ["Si", 0.6223, 0.125, 0.1206], ["Ge", 0.8778, 0.375, 0.1206], ["Si", 0.6223, 0.625, 0.1206], ["Ge", 0.8778, 0.875, 0.1206], ["Si", 0.9957, 0.002, 0.0807], ["Ge", 0.2417, 0.2591, 0.0802], ["Si", 0.9999, 0.499, 0.0797], ["Ge", 0.2495, 0.7441, 0.0795], ["Si", 0.4958, 0.0099, 0.0837], ["Ge", 0.7503, 0.2487, 0.0799], ["Si", 0.4991, 0.5051, 0.0773], ["Ge", 0.7409, 0.7564, 0.0808], ["Si", 0.1119, 0.3701, 0.036], ["Ge", 0.379, 0.137, 0.0431], ["Si", 0.1118, 0.8678, 0.044], ["Ge", 0.3775, 0.6317, 0.0315], ["Si", 0.6214, 0.371, 0.0404], ["Ge", 0.8802, 0.1267, 0.0369], ["Si", 0.607, 0.8871, 0.0438], ["Ge", 0.8768, 0.6332, 0.0427], ["Si", 0.031, 0.2131, 0.9942], ["Ge", 0.2374, 0.0062, 0.0124], ["Si", 0.0175, 0.7301, 0.0013], ["Ge", 0.2171, 0.5136, 0.9946], ["Si", 0.5193, 0.2315, 0.0006], ["Ge", 0.7203, 0.0207, 0.0024], ["Si", 0.4541, 0.8184, 0.0016], ["Ge", 0.7518, 0.5028, 0.0051], ["O", 0.7909, 0.8758, 0.6888], ["Si", 0.47, 0.5584, 0.8798], ["O", 0.803, 0.862, 0.6091], ["O", 0.9339, 0.9106, 0.9025], ["Si", 0.1806, 0.5855, 0.4673], ["O", 0.9466, 0.796, 0.9668], ["Si", 0.7116, 0.3985, 0.8708], ["O", 0.5207, 0.8782, 0.7124], ["O", 0.4801, 0.6555, 0.9141], ["Ti", 0.0132, 0.1147, 0.5473], ["O", 0.6485, 0.5808, 0.9745], ["Ti", 0.5118, 0.2061, 0.8457], ["O", 0.1733, 0.0951, 0.558], ["O", 0.453, 0.2754, 0.5034], ["O", 0.8427, 0.1916, 0.4457], ["O", 0.6508, 0.6393, 0.4153], ["Si", 0.6292, 0.4328, 0.5622], ["O", 0.1124, 0.6479, 0.7615], ["O", 0.7664, 0.0169, 0.8632], ["Ti", 0.1378, 0.906, 0.6758], ["O", 0.2458, 0.0937, 0.8368], ["Ti", 0.9102, 0.3696, 0.5808], ["O", 0.1487, 0.9031, 0.7884], ["O", 0.7871, 0.5975, 0.6615], ["O", 0.7742, 0.4252, 0.5558], ["Si", 0.3991, 0.961, 0.711], ["Si", 0.9815, 0.1475, 0.4534], ["Ti", 0.9586, 0.8659, 0.5934], ["O", 0.5286, 0.0525, 0.8642], ["Ti", 0.6351, 0.5855, 0.6465], ["O", 0.1733, 0.3933, 0.6372], ["O", 0.7793, 0.9649, 0.9583], ["Ti", 0.6175, 0.6949, 0.9398], ["Ti", 0.0866, 0.1716, 0.7321], ["O", 0.7074, 0.8584, 0.7596], ["Si", 0.8096, 0.9211, 0.7326], ["O", 0.0203, 0.4308, 0.7906], ["O", 0.9153, 0.4024, 0.632], ["O", 0.4169, 0.0755, 0.533], ["O", 0.5621, 0.2544, 0.6617], ["O", 0.8918, 0.6681, 0.7319], ["Si", 0.9117, 0.3838, 0.9354], ["O", 0.8844, 0.4016, 0.4132], ["O", 0.7905, 0.0661, 0.7335], ["O", 0.4409, 0.2957, 0.9664], ["O", 0.2297, 0.2264, 0.7476], ["O", 0.5804, 0.2965, 0.5706], ["Ti", 0.4405, 0.4347, 0.4901], ["O", 0.9587, 0.9636, 0.5512], ["O", 0.6364, 0.0663, 0.801], ["Ti", 0.2019, 0.4281, 0.5864], ["Ti", 0.7131, 0.1657, 0.7657], ["Si", 0.5604, 0.3379, 0.7002], ["O", 0.3493, 0.4776, 0.8864], ["O", 0.1558, 0.3392, 0.8603], ["O", 0.9489, 0.9354, 0.8263], ["O", 0.4412, 0.2507, 0.799], ["O", 0.0757, 0.7726, 0.6963], ["Ti", 0.3924, 0.141, 0.4743], ["Si", 0.0344, 0.6589, 0.722], ["O", 0.0141, 0.286, 0.7024], ["Ti", 0.2713, 0.9954, 0.5314], ["O", 0.4285, 0.3632, 0.7187], ["Ti", 0.7667, 0.5793, 0.7154], ["O", 0.5951, 0.7451, 0.6422], ["O", 0.5083, 0.4706, 0.4441], ["O", 0.2418, 0.8372, 0.5442], ["O", 0.7945, 0.3609, 0.9078], ["Si", 0.6397, 0.9887, 0.8419], ["O", 0.7942, 0.4649, 0.8384], ["O", 0.4311, 0.139, 0.611], ["O", 0.2347, 0.4475, 0.9463], ["O", 0.9753, 0.2602, 0.9527], ["O", 0.3207, 0.3316, 0.5677], ["O", 0.6062, 0.8456, 0.8388], ["O", 0.4697, 0.6383, 0.8403], ["O", 0.0252, 0.1034, 0.7762], ["O", 0.2801, 0.4579, 0.7842], ["O", 0.9221, 0.2081, 0.5789], ["O", 0.0489, 0.5391, 0.6952], ["O", 0.7582, 0.7572, 0.9209], ["O", 0.9952, 0.0034, 0.4444], ["O", 0.4361, 0.2705, 0.8851], ["Ti", 0.1433, 0.5333, 0.7978], ["O", 0.6331, 0.6705, 0.7214], ["Si", 0.8519, 0.8576, 0.9371], ["O", 0.828, 0.2476, 0.7908], ["O", 0.4978, 0.0598, 0.442], ["Ti", 0.2876, 0.9707, 0.8028], ["O", 0.6167, 0.4668, 0.687], ["O", 0.9399, 0.8955, 0.7516], ["O", 0.6075, 0.5154, 0.6006], ["O", 0.0077, 0.1706, 0.4986], ["O", 0.2983, 0.8914, 0.6855], ["O", 0.2363, 0.6992, 0.4446], ["O", 0.2409, 0.5845, 0.5785], ["Si", 0.487, 0.7728, 0.8232], ["O", 0.1136, 0.6346, 0.9836], ["Ti", 0.1545, 0.1785, 0.8717], ["O", 0.6133, 0.0215, 0.6426], ["O", 0.6563, 0.2791, 0.8507], ["Ti", 0.1574, 0.698, 0.5513], ["O", 0.0704, 0.9207, 0.6277], ["O", 0.548, 0.488, 0.5267], ["O", 0.2615, 0.0393, 0.4813], ["O", 0.7843, 0.4597, 0.7511], ["Ti", 0.3498, 0.3251, 0.7632], ["O", 0.0116, 0.4607, 0.9115], ["O", 0.3607, 0.9923, 0.7555], ["Si", 0.5891, 0.7912, 0.7429], ["O", 0.0792, 0.2114, 0.4251], ["O", 0.1441, 0.5827, 0.8494], ["O", 0.1323, 0.1088, 0.9868], ["O", 0.8502, 0.8507, 0.4141], ["O", 0.0182, 0.7235, 0.5774], ["O", 0.5479, 0.8155, 0.9655], ["O", 0.2337, 0.2001, 0.9175], ["Ti", 0.3437, 0.3212, 0.9248], ["Ti", 0.8588, 0.4062, 0.7935], ["Ti", 0.4389, 0.2193, 0.5647], ["Ti", 0.6913, 0.8772, 0.6464], ["O", 0.2878, 0.4976, 0.4834], ["O", 0.0579, 0.4115, 0.5618], ["O", 0.9995, 0.1166, 0.8725], ["O", 0.6163, 0.1341, 0.9847], ["O", 0.0811, 0.5206, 0.4391], ["O", 0.103, 0.0425, 0.7013], ["O", 0.5003, 0.7536, 0.7772], ["O", 0.6335, 0.2674, 0.7342], ["O", 0.3417, 0.9022, 0.9877], ["O", 0.3201, 0.2536, 0.4433], ["O", 0.8682, 0.4531, 0.9737], ["O", 0.1124, 0.6369, 0.5052], ["O", 0.377, 0.8739, 0.4159], ["O", 0.3685, 0.8564, 0.8294], ["Si", 0.5103, 0.1228, 0.6501], ["Ti", 0.1601, 0.4777, 0.8883], ["Si", 0.0147, 0.9607, 0.7857], ["O", 0.4309, 0.083, 0.6877], ["Ti", 0.0383, 0.4036, 0.6669], ["Si", 0.9117, 0.9999, 0.8664], ["O", 0.5979, 0.4839, 0.883]]}, "definitions": "The barrier for holes is the channel's valence edge less the insulator's, and that for electrons is the insulator's conduction edge less the channel's. By our own rule, the glass's valence edge passes over one filled level for every 20 anions, which in oxides usually puts it 0.2 to 0.7 eV under the highest, and with nitrogen can put it further. Its conduction edge passes over up to as many empty levels that are spread over fewer than ten atoms.", "run_times": ["r²SCAN and HSE06 on the channel's crystal in our DFT code (8 atoms): 40 s on 16 vCPUs (AMD EPYC).", "melt, quench and vibrations of the glass with PET-MAD, 6 runs (105 atoms): 3,016 to 3,149 s each on 4 vCPUs (AMD EPYC).", "r²SCAN relaxation of the glass in our DFT code, 6 runs (105 atoms): 225 to 812 s each on 16 vCPUs (AMD EPYC, Intel Xeon).", "levels of the glass in our DFT code, once with HSE06 and twice with dielectric-dependent PBE0, 6 runs (105 atoms): 251 to 456 s each on 16 vCPUs (AMD EPYC, Intel Xeon).", "melt and quench of the insulator on the channel with PET-MAD, 10 runs (230 atoms): 856 to 1,502 s each on 16 vCPUs (AMD EPYC).", "r²SCAN relaxation of the stack in our DFT code, 10 runs (230 atoms): 197 to 857 s each on 16 vCPUs (AMD EPYC, Intel Xeon)."]}